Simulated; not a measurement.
{"formula": "CaAu2O4", "space_group": "I4_1/a", "property": "quasiparticle band gap", "method": {"name": "G₀W₀ from r²SCAN, without phonons or spin–orbit coupling, but for the values that name the coupling", "program": "dft", "known_error": "In our tests on 25 oxides such as SnO₂, CaO and LaAlO₃, G₀W₀ from r²SCAN missed 12 measured band gaps by 0.4 eV on average, either way, and lay 0.3 above 13 edges of absorption."}, "notes": ["For the gap with spin–orbit coupling, each band edge is moved as the coupling moves it in r²SCAN.", "Excitons absorb light below this gap: by some tens of meV in a covalent semiconductor, by up to several tenths of an eV in an oxide, and by 1 to 4 eV where molecular ions or separate groups, such as NO₂⁻ or VO₄³⁻, hold them.", "The DFT code gives the quasiparticle levels, and our own scripts extrapolate them in plane waves and k-points and interpolate them onto a denser mesh of k-points.", "Coordinates of k are in the reciprocal axes of the conventional cell.", "The remaining notes are on the crystal's structure and ground state.", "The measured crystal that matches it was made under high pressure, and may be only metastable at normal pressure."], "caution": "Some of these results are doubtful; see the notes after them.", "values": {"band_gap_eV": 3.4, "gap_type": "indirect, but nearly direct", "valence_top_at": "zone-boundary point k = (0.5, 0, 0.5)", "conduction_bottom_at": "Γ", "least_direct_gap_eV": 3.43, "least_direct_gap_at": "Γ", "numerical_error_eV": 0.06, "quasiparticle_weight_at_valence_top": 0.74, "quasiparticle_weight_at_conduction_bottom": 0.76, "gap_between_the_same_states_in_r²SCAN_eV": 2.04, "gap_between_the_same_states_with_bare_exchange_eV": 11.3, "band_gap_with_spin_orbit_eV": 3.27, "gap_type_with_spin_orbit": "direct", "valence_top_with_spin_orbit_at": "Γ", "least_direct_gap_with_spin_orbit_eV": 3.27}, "structure": {"origin_choice": 2, "cell": {"a": 6.012, "c": 10.07}, "sites": [["Ca", "4a", 0, 0.25, 0.125], ["Au", "8d", 0, 0, 0.5], ["O", "16f", 0.1564, 0.0445, 0.3256]], "relaxed_in": "r²SCAN", "starting_structure": "a measured one from the Crystallography Open Database"}, "ground_state": {"method": "r²SCAN", "program": "dft", "energy_above_hull_meV_per_atom": 0, "band_gap_eV": 2.04, "band_gap_with_spin_orbit_eV": 1.89, "magnetic_order": "none"}, "notes_on_the_results": {"notes": ["Other k-points, in another valley or along a flat band, lie so near an edge in energy that whether the gap is direct is too close to tell. Taken at face value, the valence band is 0.03 eV lower at Γ than at the zone-boundary point k = (0.5, 0, 0.5).", "On 32 k-points, with the screening and the empty bands cut off at 100 eV, G₀W₀'s gap is an unconverged 3.31 eV. Extrapolating the mesh, from 16 and 32 points, changes that by −0.01 eV. Extrapolating the basis, by runs with harder PAW files and cutoffs of up to 260 eV on a coarser mesh, and by a remainder that is fitted to higher cutoffs in small cells, changes it by +0.10 eV. An edge lies between the mesh's points, where the correction is interpolated. The numerical error is about ±0.06 eV, mostly from the basis."]}, "run_times": {"this_property": ["G₀W₀@r²SCAN quasiparticle energies with their ground state, 4 runs (14 atoms): from 9 s (4 k-points, 485 bands, 100 eV screening cutoff) to 24 s (4 k-points, 948 bands, 165 eV screening cutoff) on 4 vCPUs (AMD EPYC), summing to 64 s.", "G₀W₀@r²SCAN quasiparticle energies with their ground state, 2 runs (14 atoms): 13 s (32 k-points, 485 bands, 100 eV screening cutoff) and 28 s (4 k-points, 1,804 bands, 260 eV screening cutoff) on 16 vCPUs (AMD EPYC).", "r²SCAN single point with band energies (14 atoms, 4×4×4 k-mesh, bands at 6 k-points): 7 s on 4 vCPUs (AMD EPYC).", "r²SCAN+SOC single point with band energies (14 atoms, 4×4×4 k-mesh, with a search for the band edges over many further k-points): 9 s on 16 vCPUs (AMD EPYC).", "Together these used 18 vCPU-minutes."]}}